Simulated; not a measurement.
{"formula": "CuS", "space_group": "P6_3/mmc", "property": "relaxed structure and ground state", "method": {"name": "r²SCAN", "program": "dft", "in_general": "The crystal is relaxed with density functional theory in a plane-wave PAW code, using r²SCAN, a meta-GGA functional, with spin. DFT starts from a learned potential's guess (PET-MAD or PET-OMat) where that lies near the starting structure, and from the starting structure too where the guess goes far. A few collinear magnetic orders are tried wherever a moment survives, and the relaxation keeps the starting symmetry unless such an order lowers it. All this is at 0 K, for perfectly ordered crystals, without zero-point energy, spin–orbit coupling, a Hubbard U or long-range dispersion forces."}, "structure": {"cell": {"a": 3.771, "c": 16.34}, "sites": [["Cu", "2c", "1/3", "2/3", 0.25], ["Cu", "4f", "1/3", "2/3", 0.6071], ["S", "2d", "1/3", "2/3", 0.75], ["S", "4e", 0, 0, 0.0643]], "relaxed_in": "r²SCAN", "starting_structure": "a measured one from the Crystallography Open Database", "before_relaxation": {"space_group": "P6_3/mmc", "cell": {"a": 3.796, "c": 16.382}, "sites": [["Cu", "2c", "1/3", "2/3", 0.25], ["Cu", "4f", "1/3", "2/3", 0.6072], ["S", "2d", "1/3", "2/3", 0.75], ["S", "4e", 0, 0, 0.0637]]}}, "values": {"volume_Å3_per_atom": 16.77, "density_g_per_cm3": 4.73, "formation_energy_eV_per_atom": -0.285, "cohesive_energy_eV_per_atom": 3.71, "band_gap_eV": 0.0, "magnetic_order": "none"}, "measured": ["Measured at an unlisted temperature: a = 3.796 Å and c = 16.382 Å (Ohmasa et al., Mineralogical Journal, 1977; COD 9009723). The relaxed volume is 1.6% smaller. In the measured cell, the relaxed fractional coordinates put every atom within 0.01 Å of its measured place."], "notes_on_the_results": {"notes": ["Relaxed CuS: space group P6_3/mmc, 12 atoms in the primitive cell, 16.77 Å³ per atom, 4.73 g/cm³", "Neighbours: Cu1 has 3 S at 2.18 Å [CuS₃ trigonal plane]. Cu2 has 4 S (3 at 2.29 and 1 at 2.34 Å) [CuS₄ tetrahedron]. S1 has 5 Cu (3 at 2.18 and 2 at 2.34 Å). S2 has 1 S at 2.10 Å and 3 Cu at 2.29 Å. The shortest Cu–Cu distance is 3.19 Å.", "Formation energy: −0.285 eV per atom, from fcc Cu (space group Fm-3m) and orthorhombic S₈ (space group Fddd).", "Cohesive energy: 3.71 eV per atom, from free atoms. The elements' own are Cu 3.89, S 2.95. The calculated values leave out spin–orbit coupling, which lowers the cohesive energy of this crystal by 0.01 eV per atom, to 3.70. That estimate has only the changes in the elements' own cohesive energies.", "Magnetism: no moments. No lower state came from starting with parallel spins.", "Band gap (r²SCAN): none, so it is a metal. Its electrons could fill whole bands, but these overlap the next by at least 1.73 eV. The density of states at the Fermi level, averaged over about 0.1 eV, is 0.28 per eV per atom."]}, "run_times": {"this_calculation": ["r²SCAN single point, 5 runs (12 atoms): from 6 s (300 k-points, light settings) to 29 s (72 k-points, spin-polarised) on 4 vCPUs (AMD EPYC), summing to 84 s.", "r²SCAN relaxation (12 atoms, 300 k-points, 5 steps): 13 s on 16 vCPUs (AMD EPYC).", "r²SCAN single point with band energies (12 atoms, 363 k-points, bands at 114 k-points): 6 s on 16 vCPUs (AMD EPYC).", "Together these used 11 vCPU-minutes."]}}